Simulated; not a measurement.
{"formula": "PtAuIn2", "space_group": "P-3m1", "property": "Mössbauer parameters", "of": {"nucleus": "197Au"}, "method": {"name": "r²SCAN", "program": "dft", "known_error": "Those of linear gold(I) were 11 to 38% too small, and those of square-planar gold(III) up to 1.9 mm/s off, most of all where the measured one is near zero."}, "notes": ["Spin–orbit coupling is left out, which can move the gradients at and beside Pt, Au and In. In our tests it moved some heavy elements' by next to nothing, and Bi's in Bi₂Se₃ by over half.", "The line was fitted to shifts from −1.47 to +2.45 mm/s, so one outside that range may be further off."], "structure": {"cell": {"a": 4.249, "c": 5.471}, "sites": [["Pt", "1a", 0, 0, 0], ["Au", "1b", 0, 0, 0.5], ["In", "2d", "1/3", "2/3", 0.2293]], "relaxed_in": "r²SCAN", "starting_structure": "a guess, made by putting other elements into another crystal's structure, and relaxing or resizing it with learned potentials"}, "values": {"sites": {"Au": {"isomer_shift_mm_per_s": null, "quadrupole_splitting_mm_per_s": -4.11, "Vzz_1e21_V_per_m2": -38.8, "asymmetry": 0, "Vzz_axis": "along c (towards a neighbouring Pt)"}}}, "ground_state": {"method": "r²SCAN", "program": "dft", "energy_above_hull_meV_per_atom": 0, "magnetic_order": "none"}, "notes_on_the_results": {"notes": ["The parameters are for atoms at rest. Velocities are for the γ ray of 77.3 keV. The splitting has the sign of eQVzz, for the ground level's tabulated quadrupole moment Q of +547 mb (Stone, IAEA, INDC(NDS)-0833, 2021).", "At Au the isomer shift comes out as +3.08 mm/s.", "By Löwdin's projections in the DFT code, Au's d orbitals hold 9.61 electrons, and dxy + dx²−y² − (dxz + dyz)/2 − dz² is +0.06, with z along the axis of Vzz. These counts move charge from anions to cations, so they compare only between sites with like neighbours, and to about 0.03 electron. A positive imbalance makes Vzz more positive, but uneven p orbitals, which aren't counted, often outweigh it.", "The isomer shift is against a source in Pt, from the density at the nucleus by a straight line that is fitted to the measured shifts of 12 sites. It misses those by nearly a fifth of their range, so the shift isn't given as a value."]}, "run_times": {"this_property": ["r²SCAN single point with electric field gradients (4 atoms, 13,122 k-points): 43 s on 4 vCPUs (Intel Xeon).", "r²SCAN single point with electric field gradients on a coarser k-mesh as a check (4 atoms, 5,445 k-points): 43 s on 4 vCPUs (Intel Xeon).", "r²SCAN single point (4 atoms, 2,916 k-points): 29 s on 4 vCPUs (AMD EPYC).", "Together these used 7.7 vCPU-minutes."]}}